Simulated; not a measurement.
{"formula": "Ba2CuZn3Ga4", "space_group": "P-4m2", "property": "electric field gradients and quadrupole couplings", "method": {"name": "r²SCAN", "program": "dft", "known_error": "In our tests on 74 crystals, 83 quadrupole couplings of various elements lay typically 10% from the measured ones, and within 25% four times in five, though small ones can be far off."}, "notes": ["The gradients are for atoms at rest. Vzz is the tensor's principal value of largest size. A coupling is the size of eQVzz/h, for the isotope's tabulated quadrupole moment Q (Stone, IAEA, INDC(NDS)-0833, 2021). A site's number counts its element's sites in the structure's order."], "caution": "Some of these results are doubtful; see the notes after them.", "values": {"sites": {"Ba": {"Vzz_1e21_V_per_m2": 1.57, "asymmetry": 0.17, "isotope": "137Ba", "quadrupole_coupling_size_MHz": 8.95, "highest_NQR_line_MHz": 4.5}, "Cu": {"Vzz_1e21_V_per_m2": 1.51, "asymmetry": 0.0, "Vzz_axis": "along c", "isotope": "63Cu", "quadrupole_coupling_size_MHz": 8.02, "highest_NQR_line_MHz": 4.01}, "Zn1": {"Vzz_1e21_V_per_m2": null}, "Zn2": {"Vzz_1e21_V_per_m2": 0.78, "asymmetry": 0.28, "isotope": "67Zn", "quadrupole_coupling_size_MHz": 2.3, "highest_NQR_line_MHz": 0.679}, "Ga1": {"Vzz_1e21_V_per_m2": -5.88, "asymmetry": 0.0, "isotope": "69Ga", "quadrupole_coupling_size_MHz": 24.3, "highest_NQR_line_MHz": 12.2}, "Ga2": {"Vzz_1e21_V_per_m2": -5.32, "asymmetry": 0.0, "isotope": "69Ga", "quadrupole_coupling_size_MHz": 22.0, "highest_NQR_line_MHz": 11.0}, "Ga3": {"Vzz_1e21_V_per_m2": -2.38, "asymmetry": 0.84, "isotope": "69Ga", "quadrupole_coupling_size_MHz": 9.83, "highest_NQR_line_MHz": 5.47}}}, "structure": {"cell": {"a": 4.477, "c": 10.778}, "sites": [["Ba", "2g", 0, 0.5, 0.245], ["Cu", "1a", 0, 0, 0], ["Zn", "1b", 0.5, 0.5, 0], ["Zn", "2g", 0, 0.5, 0.6311], ["Ga", "1c", 0.5, 0.5, 0.5], ["Ga", "1d", 0, 0, 0.5], ["Ga", "2g", 0, 0.5, 0.8858]], "relaxed_in": "r²SCAN", "starting_structure": "a calculated one from the Alexandria database"}, "ground_state": {"method": "r²SCAN", "program": "dft", "energy_above_hull_meV_per_atom": 69, "magnetic_order": "none"}, "notes_on_the_results": {"notes": ["In 10²¹ V/m², Vzz comes out as +0.01 (asymmetry 0.00) at Zn1. That isn't given as a value, since it changes much with the k-points.", "At Cu, a coarser mesh of k-points changes the gradient by 6%.", "By Löwdin's projections, Cu's d orbitals hold 9.72 electrons, and dxy + dx²−y² − (dxz + dyz)/2 − dz² is −0.01, with z along the axis of Vzz. These counts move charge from anions to cations, so they compare only between sites with like neighbours, and to about 0.03 electron. A positive imbalance makes Vzz more positive, but uneven p orbitals, which aren't counted, often outweigh it.", "At Ba, Zn2, Ga1, Ga2 and Ga3, a coarser mesh of k-points may change the gradient by up to a quarter, or by 0.04 × 10²¹ V/m² where it is small.", "Where the asymmetry is near 1, Vzz's sign and axis say little."]}, "run_times": {"this_property": ["r²SCAN single point with electric field gradients (10 atoms, 1,960 k-points): 32 s on 16 vCPUs (AMD EPYC).", "r²SCAN single point with electric field gradients (10 atoms, 800 k-points): 63 s on 4 vCPUs (AMD EPYC).", "r²SCAN single point (10 atoms, 384 k-points): 36 s on 4 vCPUs (AMD EPYC).", "Together these used 15 vCPU-minutes."]}}